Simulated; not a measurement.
{"formula": "C4H6HgN8", "space_group": "I4_1/a", "property": "orbital make-up of the electronic states", "method": {"name": "r²SCAN+rVV10, with Löwdin's projections of the states", "program": "our DFT code", "known_error": "In our tests on 61 crystals, our DFT code and VASP agreed within 0.05 eV on a centre and 1 point on a share nine times in ten, but another choice of orbitals often changes a share by 10 to 60% of itself, and typically moves a centre by 0.1 eV, or by 0.3 for an early metal's d and 0.7 for a metal's p."}, "notes": ["Our DFT code projects the states on free atoms' orbitals, made orthogonal by Löwdin's method, and our own script averages over energy, so counts and shares are approximate.", "A shell's centre is the mean energy of the middle 80% of its filled states, over all its element's atoms, and its marks are the means around their 10% and 90% points. Its count includes its share of the bonds, so a formally empty shell has one too.", "What a shell has below the lowest energy that is counted, as in the 2s bands of N, O and F, is left out, so its count can be short.", "Energies are from the valence-band top, and states are counted down to −12 eV, or −17 for Hg 5d. A shell may have gaps between its marks, so its centre is a mean and needn't be a level. Weight in a distant band can pull a mark far out, and the centre too.", "The shares of the highest filled and the lowest empty state are means over any states that are degenerate with them. Those within 0.3 eV can differ, since a flatter band nearby can outweigh that state.", "These states are calculated without spin–orbit coupling, which would split Hg 5d.", "The remaining notes are on the crystal's structure and ground state.", "The gap in r²SCAN+rVV10 is typically 20 to 30% too narrow, by our tests."], "caution": "Some of these results are doubtful; see the notes after them.", "structure": {"origin_choice": 2, "cell": {"a": 11.576, "c": 12.127}, "sites": [["Hg", "4a", 0, 0.25, 0.125], ["Hg", "4b", 0, 0.25, 0.625], ["C", "16f", 0.015, 0.0126, 0.2748], ["C", "16f", 0.1019, 0.0557, 0.3536], ["N", "16f", 0.0291, 0.4282, 0.1907], ["N", "16f", 0.0318, 0.0927, 0.7268], ["N", "16f", 0.1028, -0.0016, 0.8633], ["N", "16f", 0.1046, 0.0971, 0.8139], ["H", "16f", 0.1095, 0.1491, 0.3457], ["H", "16f", 0.0772, 0.0343, 0.4379], ["H", "16f", 0.1865, 0.0177, 0.3372]], "relaxed_in": "r²SCAN+rVV10", "starting_structure": "a measured one from the Crystallography Open Database"}, "values": {"filled_shells": {"Hg 5d": {"electrons_per_atom": 9.9, "centre_eV": -4.82, "lower_mark_eV": -6.4, "upper_mark_eV": -2.0}, "C 2p": {"electrons_per_atom": 2.7, "centre_eV": -4.27, "lower_mark_eV": -8.5, "upper_mark_eV": -1.1}, "N 2p": {"electrons_per_atom": 3.4, "centre_eV": -3.58, "lower_mark_eV": -9.5, "upper_mark_eV": -0.6}, "H 1s": {"electrons_per_atom": 0.6, "centre_eV": -4.09, "lower_mark_eV": -7.2, "upper_mark_eV": -2.1}}, "shares_within_0.3_eV_of_the_valence_band_top_percent": {"N 2p": 62, "Hg 5d": 22, "C 2p": 4, "H 1s": 1, "the rest": 12}, "shares_within_0.3_eV_of_the_conduction_band_bottom_percent": {"N 2p": 14, "C 2p": 3, "H 1s": 2, "the rest": 80}, "shares_of_the_highest_filled_state_percent": {"N 2p": 63, "Hg 5d": 22, "C 2p": 3, "the rest": 11}, "shares_of_the_lowest_empty_state_percent": {"N 2p": 12, "H 1s": 3, "C 2p": 3, "Hg 5d": 1, "the rest": 82}}, "ground_state": {"method": "r²SCAN+rVV10", "program": "our DFT code", "energy_above_hull_meV_per_atom": 317, "magnetic_order": "none"}, "notes_on_the_results": {"notes": ["The rest of the states lies in shells that aren't named, such as most elements' outer s, or in no orbital, as between the atoms. At the conduction-band bottom it is so large that the named shells are a poor description. Most metals' empty p shells aren't projected on, so their neighbours' counts and shares take in part of that weight.", "The remaining notes are on the crystal's structure and ground state.", "Its cell's c ends 8% shorter than in the measured structure from which it began, which is beyond the usual error."]}, "run_times": {"this_property": ["Our DFT code, r²SCAN+rVV10 single point with density of states (76 atoms, 3×3×3 k-mesh, 7×7×7 k-mesh for the density of states): 83 s on 16 vCPUs (AMD EPYC)."]}}